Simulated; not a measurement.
{"formula": "KGdGeS4", "space_group": "P2_1", "property": "refractive index and optical absorption", "method": {"name": "r²SCAN+rVV10 by independent particles, moved to HSE06's gap, without excitons, local fields, phonons or spin–orbit coupling", "program": "dft", "known_error": "We have no test on magnets, and in our tests on 54 other crystals with direct gaps over 1.2 eV, it missed the refractive index measured below the gap by 3% on average."}, "notes": ["In a magnet one shift for all transitions is crude, and those within an ion's own shell, which colour many such crystals, are missing. r²SCAN+rVV10 misplaces the f levels of Gd, so the transitions from or to them are unreliable.", "The onsets share the error of HSE06's gap. In our tests on 150 semiconductors to which it gave 1 to 4 eV, HSE06 missed the measured gap by 0.3 eV on average, and was up to about 1 eV too narrow in ionic ones.", "The remaining notes are on the crystal's structure and ground state.", "The gap in r²SCAN+rVV10 is typically 20 to 30% too narrow, by our tests.", "r²SCAN+rVV10 can choose the wrong magnetic order, or give one to a crystal that really has none."], "caution": "The crystal's structure or ground state is in some doubt; see the notes after the results.", "values": {"refractive_index_at_long_wavelengths": 2.21, "electronic_permittivity": 4.9, "refractive_index_at_589_nm": 2.31, "refractive_index_at_589_nm_by_polarisation": {"nearly perpendicular to the ab plane": 2.24, "along b": 2.31, "at 4° from a": 2.37}, "birefringence_at_long_wavelengths": 0.102, "birefringence_at_589_nm": 0.125, "abbe_number": 18, "onset_of_direct_absorption_at_1_per_μm_eV": 3.63, "onset_above_band_gap_eV": 0.21, "onset_of_direct_absorption_at_10_per_μm_eV": 4.0, "direct_absorption_at_589_nm_per_μm": 0, "efficiency_of_an_ideal_solar_cell_0.5_μm_thick_by_direct_absorption_percent": 0.8}, "structure": {"cell": {"a": 6.497, "b": 6.655, "c": 8.528, "beta": 107.82}, "sites": [["K", "2a", 0.2378, 0, 0.437], ["Gd", "2a", 0.2701, 0.0151, 0.9472], ["Ge", "2a", 0.2788, 0.4811, 0.1794], ["S", "2a", 0.0785, 0.4787, 0.3428], ["S", "2a", 0.0707, 0.4206, 0.9252], ["S", "2a", 0.4726, 0.7418, 0.7749], ["S", "2a", 0.4847, 0.7519, 0.2085]], "relaxed_in": "r²SCAN+rVV10", "starting_structure": "a calculated one from the Materials Project"}, "ground_state": {"method": "r²SCAN+rVV10", "program": "dft", "energy_above_hull_meV_per_atom": 0, "magnetic_order": "antiferromagnetic", "kind_of_order_is_decided_in_this_method": false}, "notes_on_the_results": {"notes": ["Every transition is moved up by 0.73 eV, which makes the least direct gap 3.52 eV, as in HSE06. The band gap in HSE06 is 3.42 eV, and without phonons nothing is absorbed between the two.", "The transition across r²SCAN+rVV10's least direct gap, at Γ, is weak: its Kane energy 2|p|²/m is 0.06 eV, as a mean over polarisations. The first transition at that point whose mean Kane energy is 1 eV or more lies 0.65 eV higher.", "Some polarisation reaches 1 per μm at 3.60 eV, and at 3.77 eV all of them do, a spread of 0.16 eV. The first polarisation lies along b and the last nearly perpendicular to the ab plane, 90° apart.", "Up to 11 eV, the mean ε₂, smoothed, has a peak of 9.0 at 7.4 eV.", "The remaining notes are on the crystal's structure and ground state.", "The magnetic order is undecided, since the lowest states are too close to rank with confidence.", "The gap depends on the order: in r²SCAN+rVV10 and on the same k-points, another state, with a net moment of 7.0 μB per formula unit, has a gap that is 0.08 eV narrower."]}, "run_times": {"this_property": ["HSE06 single point with band energies (14 atoms, 24 k-points, bands at 5 k-points, spin-polarised): 72 s on 16 vCPUs (AMD EPYC).", "r²SCAN+rVV10 single point with independent-particle optics, 2 runs (14 atoms, 120 k-points, spin-polarised): 2.1 min (1 k-point for the optics, 53 empty bands) and 23 min (89 empty bands) on 16 vCPUs (AMD EPYC).", "Together these used 6.9 vCPU-hours."]}}